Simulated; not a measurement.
{"formula": "YRuZn", "space_group": "Imma", "property": "magnetic ground state among collinear orders", "method": {"name": "r²SCAN", "program": "dft", "known_error": "On metals with no moment on V to Ni or in an f shell in our tests, it told rightly whether a magnet has a net moment or is an antiferromagnet in 4 of 7, gave moments to 7 of 18 that have no magnetic order, and made weak magnets' moments several times too large. Its competing phases and elements may have used any of our builds. Put on one zero, their energies agreed within 0.13 meV per atom in nine of ten, but about one magnetic run in fifty ended in another state."}, "notes": ["The moments are spins alone, and a site's is that within a sphere whose radius is about 0.4 of its atom's shortest bond.", "r²SCAN can give a metal moments that are too large, or that the real one lacks, and can choose the wrong order."], "caution": "Some of these results are doubtful; see the notes after them.", "structure": {"cell": {"a": 5.246, "b": 5.441, "c": 7.514}, "sites": [["Y", "4e", 0, 0.25, 0.6315], ["Ru", "4a", 0, 0, 0], ["Zn", "4c", 0.25, 0.25, 0.25]], "relaxed_in": "r²SCAN", "starting_structure": "a calculated one from the Alexandria database"}, "values": {"magnetic_order": "ferromagnetic", "kind_of_order_is_decided_in_this_method": true, "net_moment_μB_per_formula_unit": 0.48, "magnetisation_T": 0.11, "site_moments_μB": {"Y": -0.05, "Ru": 0.58}, "spin_polarisation_at_fermi_level_percent": -10, "list_of_orders": [{"order": "parallel spins", "energy_meV_per_magnetic_atom": 0}, {"order": "spins opposed in half of the Ru–Ru pairs at 4.58 Å and all at 5.25 Å", "energy_meV_per_magnetic_atom": 7.2}, {"order": "spins opposed in half of the Ru–Ru pairs at 4.58 Å and none at 5.25 Å", "energy_meV_per_magnetic_atom": 7.7}, {"order": "spins opposed in all of the Ru–Ru pairs at 4.58 Å and none at 5.25 Å (0.4 μB on Ru)", "energy_meV_per_magnetic_atom": 17.1}]}, "ground_state": {"method": "r²SCAN", "program": "dft", "energy_above_hull_meV_per_atom": 2}, "notes_on_the_results": {"notes": ["By their coarse meshes of k-points, the list's energies can be several meV off.", "The polarisation is averaged over about 0.1 eV, and is negative since it favours the minority spin.", "This is the lowest state found from 11 collinear starts. The list's distances and energies, per Ru, are from rougher runs with fewer k-points, on the structure relaxed from parallel spins. With the two compared states relaxed and with the full k-points, the best other state of short period lies 8.7 meV per Ru higher. An order that turns over less often, as with two layers up and two down, or unevenly, as with one spin in four, lies closer to parallel spins, at +7.7 meV per Ru with the full k-points, but isn't counted as the best other state. The list leaves out the state without moments, which lies at +23.", "The ground state leaves out spin–orbit coupling, which is strong on Ru, and can change or remove the moments, and with them the order and any gap."]}}